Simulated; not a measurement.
{"formula": "Gd2UN4", "space_group": "Pbam", "property": "band gap", "method": {"name": "HSE06, without phonons or spin–orbit coupling, but for the values that name the coupling", "program": "dft", "known_error": "In our three tests on gaps that end in an empty f level, HSE06 without spin–orbit coupling lay 0 to 1.1 eV above the measured optical gap."}, "notes": ["That is with the moments along c, and is only an estimate, since a magnet's band edges may be other states in the two methods.", "Coordinates of k are in the reciprocal axes of the conventional cell.", "The remaining notes are on the crystal's structure and ground state.", "In our tests against measurement, r²SCAN bound U₂N₃ too strongly, by 0.12 to 0.15 eV per atom, though it had UN's formation energy right.", "r²SCAN can choose the wrong magnetic order, or give one to a crystal that really has none."], "values": {"band_gap_eV": 2.37, "gap_type": "indirect", "valence_top_at": "zone-boundary point k = (0, 0, 0.5)", "conduction_bottom_at": "zone-boundary point k = (0.5, 0.5, 0.5)", "least_direct_gap_eV": 2.78, "least_direct_gap_at": "zone-boundary point k = (0, 0, 0.5)", "band_gap_with_spin_orbit_eV": 2.18}, "structure": {"cell": {"a": 5.856, "b": 9.808, "c": 3.552}, "sites": [["Gd", "4g", 0.0638, 0.3228, 0], ["U", "2b", 0, 0, 0.5], ["N", "4g", 0.2297, 0.0439, 0], ["N", "4h", 0.1431, 0.808, 0.5]], "relaxed_in": "r²SCAN", "starting_structure": "a guess, made by putting other elements into another crystal's structure, and relaxing or resizing it with learned potentials"}, "ground_state": {"method": "r²SCAN", "program": "dft", "energy_above_hull_meV_per_atom": 0, "band_gap_eV": 1.3, "band_gap_with_spin_orbit_eV": 1.11, "magnetic_order": "antiferromagnetic"}, "notes_on_the_results": {"notes": ["The gap with spin–orbit coupling is HSE06's, less the 0.19 eV that the coupling takes from the gap in r²SCAN on this structure."]}, "run_times": {"this_property": ["HSE06 single point with band energies (14 atoms, 54 k-points, bands at 8 k-points, spin-polarised): 7.3 min on 16 vCPUs (Intel Xeon)."]}}